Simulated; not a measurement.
{"material": "I4/mmm WSi₂(001) on Fd-3m LaNi₂(100)", "family": "joints between two conductors", "design": {"substrate": "LaNi2", "film": "WSi2", "fit": 1}, "method": "One abrupt interface between two stoichiometric slabs in vacuum, at 0 K, with the film strained to the substrate. Indices are on the axes of each space group's standard setting. Each crystal was relaxed beforehand in r²SCAN+rVV10 in VASP. The learned potential PET-MAD ranked its faces and endings, and with D3 chose the arrangement, and but for magnetic metals and some other magnets set the film's thinning and inner displacements and each slab's far face, which DFT holds as they are. r²SCAN+rVV10 in our DFT code (PAW, 480 eV, dipole correction) relaxed up to 6 Å on each side of the interface, and the same atoms of each slab alone, for up to three pairs of endings. The values are those of the pair with the highest work of separation less the cost of its two cuts, which is the potential's less what the bare slabs gain in DFT.", "check_against_measurements": {"summary": "The works were compared with published values for 30 pairs. The 6 pairs of solid elements, whose values rest on estimated surface energies, were 0.27 J/m² off (root mean square), but the 24 of a metal on a carbide, nitride or boride, mostly measured as liquid drops and then raised by 28% (the median by which the solid metals' calculated surface energies exceed their liquids' measured surface tensions), were 1.3 J/m² too high on average, and their differences hardly beat predicting none (1.15 against 1.26 J/m²). The work functions of 41 faces, nearly all of elements, were 0.31 eV off, and 0.11 eV too low on average. Works between other compounds, and the distance, are unchecked. About a fifth of the library was added after this comparison: most of its magnets, ordered alloys and semimetals, every crystal of over 24 atoms, and those with Pr, Nd or a noble gas.", "properties": {"work of separation": {"bar": "missed, with an error in a change of 1.18 J/m², against a bar of 0.45 and 1.44 for predicting no change", "least_change_taken_as_resolved": "1.45 J/m²"}, "contact potential": {"bar": "missed, with an error in a change of 0.41 eV, against a bar of 0.30 and 0.82 for predicting no change", "least_change_taken_as_resolved": "0.45 eV"}}}, "warnings": ["Nothing tests how far the two crystals would react in time, or whether this interface could be grown. Other faces, endings or oxygen contents can give very different values."], "caution": "Some of these results are doubtful; see the notes after them.", "substrate": {"formula": "LaNi2", "space_group": "Fd-3m", "lattice_lengths_A": [7.277, 7.277, 7.277], "face": "(100)", "cells_in_the_ending": 1, "outer_planes_before_relaxing": "La, Ni at 0.9 Å, Ni₂ at 2.7 Å (the cut goes through a plane of Ni₂, and leaves it partly filled, with Ni)", "on_the_relaxed_bare_face": "each element's outermost atom lies at a depth of 0.0 Å for La and 0.6 Å for Ni", "bare_work_function_eV": 2.81}, "film": {"formula": "WSi2", "space_group": "I4/mmm", "lattice_lengths_A": [3.204, 3.204, 7.795], "face": "(001)", "cells_in_the_ending": 1, "outer_planes_before_relaxing": "Si, W at 1.3 Å, Si at 2.6 Å", "on_the_relaxed_bare_face": "each element's outermost atom lies at a depth of 0.0 Å for Si and 1.2 Å for W", "note": "The lattice lengths are the unstrained crystal's, and the bare levels the strained film's.", "bare_work_function_eV": 4.58}, "fit": "5 cells of WSi₂(001) on 2 of LaNi₂(100), with [2-10] along [001], in 53.0 Å² and 87 atoms; the film is strained by +1.6% and +1.6% in the plane and −0.4% along its normal", "values": {"work_of_separation_J_per_m2": 3.95, "shortest_distance_across_A": 2.2, "contact_potential_eV": 1.77}, "standard_errors": {"work_of_separation_J_per_m2": 0.28, "contact_potential_eV": 0.08}, "definitions": {"work_of_separation_J_per_m2": "The energy to part the interface into two relaxed slabs, with the film still strained.", "shortest_distance_across_A": "The shortest distance between an atom of the substrate and one of the film.", "contact_potential_eV": "The film's work function less the substrate's, on the bare faces that join.", "standard_errors": "Rough allowances for tied endings, a field in a slab, charge in r²SCAN's bands or a semimetal's gap on the k-mesh. They aren't statistical, and leave out the method's own error."}, "search": ["the learned potential PET-MAD, with D3's dispersion, relaxed 30 placings of 3 pairs of endings, and has a work of separation of 3.41 J/m² for this one", "LaNi₂ ends, before relaxing and in one cell of its face, in La, Ni at 0.9 Å, Ni₂ at 2.7 Å (the cut goes through a plane of Ni₂, and leaves it partly filled, with Ni)", "WSi₂ ends, before relaxing and in one cell of its face, in Si, W at 1.3 Å, Si at 2.6 Å"], "other_endings": ["in the same DFT with LaNi₂ ending in Ni₂, La at 0.9 Å, Ni₂ at 1.8 Å, La at 2.7 Å, which ranks 0.36 J/m² behind: contact potential +1.07 eV and work of separation 3.58 J/m², with a bare work function of 3.51 eV for LaNi₂ and Si–Ni nearest across (its joined cell's furthest atom, of Ni, moved 0.46 Å)", "in the same DFT with LaNi₂ ending in La, Ni₂ at 0.9 Å, La at 1.8 Å, Ni₂ at 2.7 Å, which ranks 0.46 J/m² behind: contact potential +1.93 eV and work of separation 3.40 J/m², with a bare work function of 2.65 eV for LaNi₂ and Si–Ni nearest across (its joined cell's furthest atom, of Si, moved 3.29 Å; less sure, for a rearranged joined cell and a rearranged bare slab)", "another pair of endings ties with the first, in this ranking or in the potential's alone, so its values could have come first"], "bonding": "shortest distance across 2.20 Å (Si–Ni, the film's atom first); contacts within 1.17 times their covalent radii and 0.7 Å of both atoms' shortest: Si–Ni 13.2 per nm² at 2.20–2.34 Å, Si–La 3.8 per nm² at 2.91–3.40 Å, W–La 9.4 per nm² at 3.09–3.52 Å", "structure": {"cell_A": [[5.145, 5.145, 0.0], [-5.145, 5.145, 0.0], [0.0, 0.0, 38.4]], "symbols": "La Ni Ni Ni La Ni Ni La Ni Ni La Ni Ni La Ni Ni La Ni Ni Ni La La Ni Ni Ni La Ni Ni La Ni Ni La Ni Ni La Ni Ni La Ni Ni Ni La Si W Si Si W Si Si W Si Si W Si Si W Si Si W Si Si W Si Si W Si Si W Si Si W Si Si W Si Si W Si Si W Si Si W Si Si W Si", "substrate_atoms": 42, "positions_from_the_learned_potential_A": [[2.55, 2.59, 7.07], [-2.61, 5.15, 7.54], [-2.57, 6.5, 9.46], [2.58, 3.79, 9.46], [-0.0, 0.01, 9.37], [1.2, 2.57, 11.04], [-1.2, 7.72, 11.04], [-2.58, 5.14, 11.83], [-0.0, 3.89, 12.76], [-0.0, 1.25, 12.76], [-2.57, 7.72, 13.65], [-1.3, 5.14, 14.61], [-3.89, 5.15, 14.57], [0.06, 2.69, 15.51], [-2.57, 6.41, 16.38], [2.58, 3.88, 16.38], [5.0, 5.15, 17.15], [1.43, 2.6, 18.23], [-1.39, 7.75, 18.12], [-0.17, 3.39, 19.78], [3.07, 5.62, 19.76], [-2.59, 2.59, 7.07], [2.53, 5.15, 7.54], [2.57, 6.5, 9.46], [-2.57, 3.79, 9.46], [-0.0, 5.16, 9.37], [1.2, 7.72, 11.04], [-1.2, 2.57, 11.04], [2.57, 5.14, 11.83], [-0.0, 9.04, 12.76], [-0.0, 6.4, 12.76], [2.57, 7.72, 13.65], [3.84, 5.17, 14.54], [1.26, 5.14, 14.59], [-0.01, 7.63, 15.42], [2.54, 6.41, 16.33], [-2.65, 3.85, 16.3], [0.16, 5.26, 17.56], [1.32, 7.56, 18.2], [-1.26, 2.58, 17.87], [-0.01, 8.76, 19.95], [-2.76, 4.84, 18.95], [-4.6, 5.04, 31.33], [-0.49, 1.95, 30.1], [-4.6, 5.04, 28.84], [-0.49, 1.96, 27.54], [-4.6, 5.04, 26.27], [-0.5, 1.94, 24.99], [-4.6, 5.03, 23.7], [-0.45, 1.98, 22.5], [-4.64, 5.22, 21.26], [-1.51, 4.01, 31.33], [-2.54, 6.07, 30.1], [-1.51, 4.01, 28.84], [-2.54, 6.07, 27.54], [-1.52, 4.02, 26.27], [-2.53, 6.09, 24.98], [-1.51, 4.04, 23.73], [-2.56, 6.08, 22.4], [-1.54, 3.96, 21.33], [-0.48, 7.1, 31.33], [3.63, 4.01, 30.1], [-0.49, 7.1, 28.84], [3.63, 4.01, 27.54], [-0.49, 7.1, 26.27], [3.62, 4.02, 24.96], [-0.49, 7.1, 23.58], [3.64, 3.96, 22.44], [-1.77, 7.41, 20.32], [2.6, 6.07, 31.33], [1.57, 8.13, 30.1], [2.6, 6.07, 28.84], [1.57, 8.13, 27.54], [2.6, 6.07, 26.27], [1.57, 8.09, 24.96], [2.61, 6.06, 23.53], [1.57, 8.16, 22.41], [0.57, 6.73, 20.5], [1.57, 2.98, 31.33], [0.54, 5.04, 30.1], [1.57, 2.98, 28.84], [0.54, 5.04, 27.54], [1.57, 2.99, 26.27], [0.57, 5.07, 24.97], [1.58, 2.99, 23.69], [0.53, 5.03, 22.42], [1.45, 3.05, 21.19]], "relaxed_positions_A": [[2.55, 2.59, 7.07], [-2.61, 5.15, 7.54], [-2.57, 6.5, 9.46], [2.58, 3.79, 9.46], [-0.0, 0.01, 9.37], [1.2, 2.57, 11.04], [-1.2, 7.72, 11.04], [-2.58, 5.14, 11.83], [-0.0, 3.89, 12.76], [-0.0, 1.25, 12.76], [-2.57, 7.72, 13.65], [-1.25, 5.16, 14.61], [-3.91, 5.16, 14.61], [-0.0, 2.64, 15.49], [-2.57, 6.35, 16.32], [2.59, 3.83, 16.31], [4.73, 5.22, 17.59], [1.32, 2.51, 18.05], [-1.2, 7.56, 17.94], [-0.02, 3.2, 20.01], [2.62, 6.36, 20.34], [-2.59, 2.59, 7.07], [2.53, 5.15, 7.54], [2.57, 6.5, 9.46], [-2.57, 3.79, 9.46], [-0.0, 5.16, 9.37], [1.2, 7.72, 11.04], [-1.2, 2.57, 11.04], [2.57, 5.14, 11.83], [-0.0, 9.04, 12.76], [-0.0, 6.4, 12.76], [2.57, 7.72, 13.65], [3.88, 5.16, 14.59], [1.27, 5.15, 14.61], [0.03, 7.71, 15.46], [2.56, 6.46, 16.34], [-2.58, 3.94, 16.33], [0.42, 5.2, 17.8], [1.34, 7.87, 18.03], [-1.31, 2.73, 18.01], [-0.1, 8.49, 20.01], [-2.67, 5.3, 19.2], [-4.64, 4.92, 31.54], [-0.52, 1.83, 30.31], [-4.64, 4.91, 29.05], [-0.52, 1.83, 27.76], [-4.64, 4.92, 26.48], [-0.54, 1.82, 25.2], [-4.66, 4.92, 23.87], [-0.46, 1.88, 22.69], [-4.75, 5.09, 21.34], [-1.55, 3.89, 31.54], [-2.58, 5.94, 30.31], [-1.55, 3.88, 29.05], [-2.58, 5.95, 27.76], [-1.55, 3.89, 26.48], [-2.59, 5.95, 25.19], [-1.56, 3.89, 23.91], [-2.59, 5.92, 22.59], [-1.57, 3.83, 21.47], [-0.52, 6.97, 31.54], [3.59, 3.89, 30.31], [-0.52, 6.97, 29.05], [3.59, 3.89, 27.76], [-0.53, 6.98, 26.48], [3.59, 3.9, 25.17], [-0.53, 6.97, 23.86], [3.62, 3.83, 22.57], [-2.37, 8.67, 19.46], [2.57, 5.94, 31.54], [1.53, 8.0, 30.31], [2.56, 5.94, 29.05], [1.53, 8.0, 27.76], [2.56, 5.95, 26.48], [1.54, 7.99, 25.18], [2.56, 5.95, 23.72], [1.48, 8.1, 22.62], [-0.51, 6.8, 21.35], [1.54, 2.86, 31.54], [0.5, 4.91, 30.31], [1.53, 2.86, 29.05], [0.5, 4.92, 27.76], [1.53, 2.86, 26.48], [0.52, 4.93, 25.18], [1.55, 2.86, 23.9], [0.47, 4.85, 22.63], [1.63, 2.79, 21.42]], "largest_force_eV_per_A": 0.055}, "notes_on_the_results": {"warnings": ["The joined cell has rearranged, moving an atom of La in LaNi₂ by 3.8 Å and an atom of Si in WSi₂ by 3.2 Å, and another search could end elsewhere.", "Alone, the slab of LaNi₂ has rearranged, moving an atom of Ni by 1.3 Å. Its bare levels are that slab's, and the work is measured against it.", "In the joined cell, through much of the slab of LaNi₂, some distances between neighbours have changed by about 0.4 Å beyond any strain, so it may no longer have the structure that is named."]}, "run_times": ["structure search with the learned potential PET-MAD and D3 (87 atoms): 260 s on 16 vCPUs (AMD EPYC).", "r²SCAN+rVV10 relaxation of a slab in our DFT code, 7 runs (42 to 87 atoms): 32 to 178 s each on 16 vCPUs (AMD EPYC, Intel Xeon).", "r²SCAN+rVV10 single point of a slab in our DFT code, 7 runs (42 to 87 atoms): 68 to 352 s each on 16 vCPUs (AMD EPYC, Intel Xeon)."]}